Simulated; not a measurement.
{"series": "recombinative desorption, as the site changes (reaction: CH₃* + H* → CH₄(g); crystal: InSb; face: (110); cover of the other sites: none)", "what_changes": "the site", "about": "These values are gathered from the members' own records, and the series may have further members that aren't given here. A pair of members is compared in the methods that have both. The methods disagree on it if two put it in opposite orders, each by more than any stated margin, and it's otherwise too close to tell if one is within that margin. Signs are counted likewise. A percentage is null where the mean size is within the margin. Agreement between methods doesn't show that they're right.", "quantities": [{"quantity": "the barrier from the lowest earlier minimum on the surface to the saddle, in eV", "methods_and_checks": ["Plane-wave PAW DFT on slabs in the DFT code, with no zero-point terms. A learned potential proposed the structures, r²SCAN+rVV10 converged them, and any other method is a single point on those. This sort of step missed our check against measurements. Against 6 measured barriers to the desorption of H₂ from Si, Ge and diamond, and of HCl and HBr from Ge, with zero-point terms added and the lowest of our mechanisms for each, r²SCAN+rVV10 was off by 0.33 eV on average (15% of their mean size), and too high in 4. On the same structures the error was 0.34 eV (15%) in HSE06-D3(BJ), 0.43 eV (19%) in rev-vdW-DF2, 0.49 eV (21%) in RPBE. Of 8 differences over 0.3 eV between those cases, r²SCAN+rVV10 had the right sign in 8, and was off by 0.63 eV (39%) on average. Most of the references rest on desorption peaks with an assumed prefactor, and are uncertain by about 15%. The largest misses, on diamond, are each for one mechanism. RPBE has no dispersion term, so can put a state that dispersion binds, as it does a large adsorbed molecule, far too high. The methods' agreement is therefore also counted without it."], "members": [{"member": "at two bonded surface atoms (In–CH₃ and Sb–H)", "r²SCAN+rVV10": 1.31, "HSE06-D3(BJ)": 1.42, "rev-vdW-DF2": 1.23, "RPBE": 1.27, "ωB97M-V": 1.64}, {"member": "at two top atoms that face each other across a trough (In–CH₃ and Sb–H)", "r²SCAN+rVV10": 0.82, "HSE06-D3(BJ)": 0.92, "rev-vdW-DF2": 0.79, "RPBE": 0.92, "ωB97M-V": 1.22}], "agreement": {"margin": 0.03, "all methods but RPBE": {"on_each_member's_sign": {"agree": 2, "disagree": 0}, "on_each_pair's_order": {"agree": 1, "disagree": 0}}, "all methods": {"on_each_member's_sign": {"agree": 2, "disagree": 0}, "on_each_pair's_order": {"agree": 1, "disagree": 0}}, "HSE06-D3(BJ) against r²SCAN+rVV10": {"on_each_member's_sign": {"agree": 2, "disagree": 0}, "on_each_pair's_order": {"agree": 1, "disagree": 0}, "mean_difference": 0.105, "mean_absolute_difference_as_percent_of_the_mean_size": 9.9, "mean_absolute_difference_in_changes_between_members_as_percent_of_their_mean_size": 2.0}, "rev-vdW-DF2 against r²SCAN+rVV10": {"on_each_member's_sign": {"agree": 2, "disagree": 0}, "on_each_pair's_order": {"agree": 1, "disagree": 0}, "mean_difference": -0.055, "mean_absolute_difference_as_percent_of_the_mean_size": 5.2, "mean_absolute_difference_in_changes_between_members_as_percent_of_their_mean_size": 10.2}, "ωB97M-V against r²SCAN+rVV10": {"on_each_member's_sign": {"agree": 2, "disagree": 0}, "on_each_pair's_order": {"agree": 1, "disagree": 0}, "mean_difference": 0.365, "mean_absolute_difference_as_percent_of_the_mean_size": 34.3, "mean_absolute_difference_in_changes_between_members_as_percent_of_their_mean_size": 14.3}, "RPBE against r²SCAN+rVV10": {"on_each_member's_sign": {"agree": 2, "disagree": 0}, "on_each_pair's_order": {"agree": 1, "disagree": 0}, "mean_difference": 0.03, "mean_absolute_difference_as_percent_of_the_mean_size": 6.6, "mean_absolute_difference_in_changes_between_members_as_percent_of_their_mean_size": 28.6}}}, {"quantity": "the largest rise on the whole way from the reactants to the products, any desorption included, in eV", "methods_and_checks": ["Plane-wave PAW DFT on slabs in the DFT code, with no zero-point terms. A learned potential proposed the structures, r²SCAN+rVV10 converged them, and any other method is a single point on those. This sort of step missed our check against measurements. Against 6 measured barriers to the desorption of H₂ from Si, Ge and diamond, and of HCl and HBr from Ge, with zero-point terms added and the lowest of our mechanisms for each, r²SCAN+rVV10 was off by 0.33 eV on average (15% of their mean size), and too high in 4. On the same structures the error was 0.34 eV (15%) in HSE06-D3(BJ), 0.43 eV (19%) in rev-vdW-DF2, 0.49 eV (21%) in RPBE. Of 8 differences over 0.3 eV between those cases, r²SCAN+rVV10 had the right sign in 8, and was off by 0.63 eV (39%) on average. Most of the references rest on desorption peaks with an assumed prefactor, and are uncertain by about 15%. The largest misses, on diamond, are each for one mechanism. RPBE has no dispersion term, so can put a state that dispersion binds, as it does a large adsorbed molecule, far too high. The methods' agreement is therefore also counted without it."], "members": [{"member": "at two bonded surface atoms (In–CH₃ and Sb–H)", "r²SCAN+rVV10": 1.31, "HSE06-D3(BJ)": 1.42, "rev-vdW-DF2": 1.23, "RPBE": 1.27, "ωB97M-V": 1.64}, {"member": "at two top atoms that face each other across a trough (In–CH₃ and Sb–H)", "r²SCAN+rVV10": 0.82, "HSE06-D3(BJ)": 0.92, "rev-vdW-DF2": 0.79, "RPBE": 0.92, "ωB97M-V": 1.22}], "agreement": {"margin": 0.03, "all methods but RPBE": {"on_each_member's_sign": {"agree": 2, "disagree": 0}, "on_each_pair's_order": {"agree": 1, "disagree": 0}}, "all methods": {"on_each_member's_sign": {"agree": 2, "disagree": 0}, "on_each_pair's_order": {"agree": 1, "disagree": 0}}, "HSE06-D3(BJ) against r²SCAN+rVV10": {"on_each_member's_sign": {"agree": 2, "disagree": 0}, "on_each_pair's_order": {"agree": 1, "disagree": 0}, "mean_difference": 0.105, "mean_absolute_difference_as_percent_of_the_mean_size": 9.9, "mean_absolute_difference_in_changes_between_members_as_percent_of_their_mean_size": 2.0}, "rev-vdW-DF2 against r²SCAN+rVV10": {"on_each_member's_sign": {"agree": 2, "disagree": 0}, "on_each_pair's_order": {"agree": 1, "disagree": 0}, "mean_difference": -0.055, "mean_absolute_difference_as_percent_of_the_mean_size": 5.2, "mean_absolute_difference_in_changes_between_members_as_percent_of_their_mean_size": 10.2}, "ωB97M-V against r²SCAN+rVV10": {"on_each_member's_sign": {"agree": 2, "disagree": 0}, "on_each_pair's_order": {"agree": 1, "disagree": 0}, "mean_difference": 0.365, "mean_absolute_difference_as_percent_of_the_mean_size": 34.3, "mean_absolute_difference_in_changes_between_members_as_percent_of_their_mean_size": 14.3}, "RPBE against r²SCAN+rVV10": {"on_each_member's_sign": {"agree": 2, "disagree": 0}, "on_each_pair's_order": {"agree": 1, "disagree": 0}, "mean_difference": 0.03, "mean_absolute_difference_as_percent_of_the_mean_size": 6.6, "mean_absolute_difference_in_changes_between_members_as_percent_of_their_mean_size": 28.6}}}, {"quantity": "the reaction energy, in eV", "methods_and_checks": ["Plane-wave PAW DFT on slabs in the DFT code, with no zero-point terms. A learned potential proposed the structures, r²SCAN+rVV10 converged them, and any other method is a single point on those. This sort of step missed our check against measurements. Against 6 measured barriers to the desorption of H₂ from Si, Ge and diamond, and of HCl and HBr from Ge, with zero-point terms added and the lowest of our mechanisms for each, r²SCAN+rVV10 was off by 0.33 eV on average (15% of their mean size), and too high in 4. On the same structures the error was 0.34 eV (15%) in HSE06-D3(BJ), 0.43 eV (19%) in rev-vdW-DF2, 0.49 eV (21%) in RPBE. Of 8 differences over 0.3 eV between those cases, r²SCAN+rVV10 had the right sign in 8, and was off by 0.63 eV (39%) on average. Most of the references rest on desorption peaks with an assumed prefactor, and are uncertain by about 15%. The largest misses, on diamond, are each for one mechanism. RPBE has no dispersion term, so can put a state that dispersion binds, as it does a large adsorbed molecule, far too high. The methods' agreement is therefore also counted without it."], "members": [{"member": "at two bonded surface atoms (In–CH₃ and Sb–H)", "r²SCAN+rVV10": -0.7, "HSE06-D3(BJ)": -0.63, "rev-vdW-DF2": -0.78, "RPBE": -1.1, "ωB97M-V": -0.57}, {"member": "at two top atoms that face each other across a trough (In–CH₃ and Sb–H)", "r²SCAN+rVV10": -1.06, "HSE06-D3(BJ)": -1.0, "rev-vdW-DF2": -1.08, "RPBE": -1.41, "ωB97M-V": -0.99}], "agreement": {"margin": 0.03, "all methods but RPBE": {"on_each_member's_sign": {"agree": 2, "disagree": 0}, "on_each_pair's_order": {"agree": 1, "disagree": 0}}, "all methods": {"on_each_member's_sign": {"agree": 2, "disagree": 0}, "on_each_pair's_order": {"agree": 1, "disagree": 0}}, "HSE06-D3(BJ) against r²SCAN+rVV10": {"on_each_member's_sign": {"agree": 2, "disagree": 0}, "on_each_pair's_order": {"agree": 1, "disagree": 0}, "mean_difference": 0.065, "mean_absolute_difference_as_percent_of_the_mean_size": 7.4, "mean_absolute_difference_in_changes_between_members_as_percent_of_their_mean_size": 2.8}, "rev-vdW-DF2 against r²SCAN+rVV10": {"on_each_member's_sign": {"agree": 2, "disagree": 0}, "on_each_pair's_order": {"agree": 1, "disagree": 0}, "mean_difference": -0.05, "mean_absolute_difference_as_percent_of_the_mean_size": 5.7, "mean_absolute_difference_in_changes_between_members_as_percent_of_their_mean_size": 16.7}, "ωB97M-V against r²SCAN+rVV10": {"on_each_member's_sign": {"agree": 2, "disagree": 0}, "on_each_pair's_order": {"agree": 1, "disagree": 0}, "mean_difference": 0.1, "mean_absolute_difference_as_percent_of_the_mean_size": 11.4, "mean_absolute_difference_in_changes_between_members_as_percent_of_their_mean_size": 16.7}, "RPBE against r²SCAN+rVV10": {"on_each_member's_sign": {"agree": 2, "disagree": 0}, "on_each_pair's_order": {"agree": 1, "disagree": 0}, "mean_difference": -0.375, "mean_absolute_difference_as_percent_of_the_mean_size": 42.6, "mean_absolute_difference_in_changes_between_members_as_percent_of_their_mean_size": 13.9}}}]}